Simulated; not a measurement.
{"formula": "ZnTe", "space_group": "P6_3mc", "property": "point defect", "of": {"defect": "Te on Zn's site"}, "method": {"name": "DD-RSH-CAM supercell at one k-point, with the atoms held where r²SCAN+rVV10 left them after a search in PBEsol, and corrected for its size", "program": "VASP 6.6.1, with our DFT code for the band gap and the permittivities, and pydefect 0.10.1 for the correction", "known_error": "This sort of defect wasn't checked systematically, but donors' levels deeper than 0.1 eV were 0.4 eV from measured ones on average, and anion vacancies' 0.2 eV."}, "notes": ["Charges from +4 to −2 were calculated, in a supercell of 48 atoms whose images lie 11.1 Å apart. There, at one mean-value k-point, away from Γ, VASP relaxed 27 defect structures with PBEsol, and then, with r²SCAN+rVV10, the best at each charge that the defect held. A relaxation stops, often at its first step in the second functional, once it is predicted to gain under 4 meV more in the first or 8 meV in the second, and that gain is counted. One that runs out of steps may have up to 50 meV left. The size correction (after Kumagai and Oba) uses a static permittivity of 9.8 to 10.3 by axis.", "Only the nearest neighbours are listed, so longer bonds may be left out.", "The remaining notes are on the crystal's structure and ground state.", "A real form can lie above another if it is made at high pressure or temperature. DFT can also misrank two forms, as r²SCAN puts rutile above anatase, and hcp Co above bcc.", "The gap in r²SCAN+rVV10 is typically 20 to 30% too narrow, by our tests.", "With spin–orbit coupling a gap in r²SCAN+rVV10 is usually too narrow, so it needn't be nearer the real one than the gap without."], "caution": "Some of these results are doubtful; see the notes after them.", "values": {"host_band_gap_eV": 2.84, "stable_charges": [2, 1, 0, -1, -2], "transition_levels": [{"charges": "+2/+1", "above_valence_band_eV": 0.23, "below_conduction_band_eV": 2.6}, {"charges": "+1/0", "above_valence_band_eV": 0.6, "below_conduction_band_eV": 2.24}, {"charges": "0/-1", "above_valence_band_eV": 1.66, "below_conduction_band_eV": 1.17}, {"charges": "-1/-2", "above_valence_band_eV": 1.76, "below_conduction_band_eV": 1.07}]}, "structure": {"cell": {"a": 4.288, "c": 7.065}, "sites": [["Zn", "2b", "1/3", "2/3", 0], ["Te", "2b", "1/3", "2/3", 0.3732]], "relaxed_in": "r²SCAN+rVV10", "starting_structure": "a measured one from the Crystallography Open Database"}, "ground_state": {"method": "r²SCAN+rVV10", "program": "our DFT code", "energy_above_hull_meV_per_atom": 6, "magnetic_order": "none"}, "notes_on_the_results": {"notes": ["VASP then ran DD-RSH-CAM on five of the defect's structures and on the perfect cell, with the atoms held. Those are the states that were stable in r²SCAN or might become so, and the hybrid hasn't tested any other charge. The valence-band top is the perfect cell's highest level, moved by r²SCAN's step from its k-point to the true top, and the gap of 2.8 eV is DD-RSH-CAM's by our DFT code. These values leave out spin–orbit coupling, which narrows the ground state's gap by 0.28 eV. DD-RSH-CAM's share of exact exchange falls from 100% at short range to 13% at long range, which is the inverse of the crystal's electronic permittivity, and is half way between at 0.4 Å.", "As the Fermi level rises through the gap, the defect's charge goes from +2 to +1, then 0, then −1, then −2. (+2/+1) lies 0.23 eV above the valence-band top and 2.60 eV below the conduction-band bottom. (+1/0) lies 0.60 eV above the valence-band top and 2.24 eV below the conduction-band bottom. (0/−1) lies 1.66 eV above the valence-band top and 1.17 eV below the conduction-band bottom. (−1/−2) lies 1.76 eV above the valence-band top and 1.07 eV below the conduction-band bottom.", "Counting from the valence-band top, the study from r²SCAN+rVV10's energies, in HSE06's gap of 2.3 eV, has (+2/+1) at 0.07 eV; (+1/0) at 0.46 eV; (0/−1) at 1.45 eV; (−1/−2) at 1.51 eV. That puts (+2/+1) 2.27 eV, (+1/0) 1.88 eV, (0/−1) 0.89 eV and (−1/−2) 0.84 eV below HSE06's conduction-band bottom.", "At a charge of +2, it has 4 Te at 2.90 to 2.93 Å, where Zn had 4 Te at 2.63 Å. At a charge of +1, with one unpaired electron and 87% of the atoms' spin on two Te, it has 4 Te at 2.88 to 3.32 Å, where Zn had 4 Te at 2.63 Å, and lies 0.7 Å off the site. At a charge of 0, it has 3 Te at 2.87 to 2.89 Å, where Zn had 4 Te at 2.63 Å (of which 1 Te is now 3.58 Å away), and lies 1.0 Å off the site. At a charge of −1, with one unpaired electron and 58% of the atoms' spin on one Te, it has 3 Te at 2.85 to 3.26 Å and 2 Zn at 3.30 to 3.35 Å, where Zn had 4 Te at 2.63 Å (of which 1 Te is now 3.59 Å away), and lies 1.3 Å off the site, and one Te atom has moved 0.9 Å away from the defect's site. At a charge of −2, it has 1 Zn at 2.59 Å and 2 Te at 2.73 to 3.06 Å, where Zn had 4 Te at 2.63 Å (of which 2 Te are now 3.63 to 3.73 Å away), and lies 1.7 Å off the site, and one Te atom has moved 1.3 Å away from the defect's site.", "That near the valence-band top, and at so high a charge, (+2/+1) may not lie in the gap at all, given the error of the correction for the cell's size.", "The charge −1 is stable by only 0.05 eV, which is within this method's error, so it may not be stable at all.", "The remaining notes are on the crystal's structure and ground state.", "The crystal lies 6 meV per atom above another structure of this formula, a measured one (COD 1540181) in space group F-43m."]}, "run_times": {"this_property": ["Our DFT code, r²SCAN DFPT permittivity and Born charges with their ground state (4 atoms, 196 k-points, 600-point k-mesh for the density and further k-points of its own for the field's response): 37 s on 4 vCPUs (AMD EPYC).", "Our DFT code, RPA@r²SCAN dielectric matrix at one q-point with its ground state (4 atoms, 2×2×2 k-mesh, 1,010 empty bands, 150 eV screening cutoff): 9 s on 16 vCPUs (AMD EPYC).", "Our DFT code, DD-RSH-CAM single point (4 atoms, 108 k-points): 12 s on 16 vCPUs (Intel Xeon 6975P-C).", "Our DFT code, DD-RSH-CAM's screened stand-in single point with band energies (4 atoms, 108 k-points, bands at 2 k-points): 27 s on 16 vCPUs (AMD EPYC).", "Our DFT code, r²SCAN single point, 2 runs (4 atoms): 5 s (108 k-points) and 8 s (486 k-points) on 4 vCPUs (AMD EPYC).", "Our DFT code, r²SCAN single point with band energies, 3 runs (4 atoms): from 5 s (108 k-points, bands at 3 k-points) to 9 s (108 k-points, bands at 64 k-points) on 4 vCPUs (AMD EPYC), summing to 21 s.", "Our DFT code, HSE06 single point with band energies (4 atoms, 108 k-points, bands at 2 k-points): 36 s on 16 vCPUs (AMD EPYC).", "Our DFT code, r²SCAN DFPT Γ-point phonons, permittivity and Born charges with their ground state (4 atoms, 196 k-points, 600-point k-mesh for the density and further k-points of its own for the field's response): 79 s on 4 vCPUs (AMD EPYC).", "pydefect, finite-size charge corrections, 29 runs: 2 to 3 s each on 4 vCPUs (AMD EPYC), summing to 74 s.", "Its runs, timed or not, include those on the perfect crystal, and the semilocal search for the defect's structures."]}}